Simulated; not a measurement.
{"formula": "MnPaCl6", "space_group": "P-31m", "property": "relaxed structure and formation energy", "method": {"name": "r²SCAN+U+rVV10 (U = 1.7 eV on Mn)", "program": "dft", "known_error": "On oxides and halides with a U in our tests, it missed measured formation enthalpies by 0.03 eV per atom and volumes by 2% on average."}, "notes": ["The values with spin–orbit coupling rest on a further run, with no atom moved and the spins started along c. All the others leave it out. With Pa to Cm we haven't tested the coupling's effect on the formation energy against measurement, and it can differ much between functionals and between programs.", "The hull is built from a list of measured and predicted phases of these elements, in the same method. Most of those were relaxed by a learned potential and then loosely by DFT, which in a few left the potential's cell as it was.", "The energies of the metals with a U, and of O₂, F₂ and Cl₂, each have a shift that is fitted to measured formation enthalpies.", "The formation energy is relative to Mn's fitted energy, tetragonal Pa and Cl₂'s fitted energy.", "Our list of phases has no other structure of this formula, so none was compared.", "Few compounds of Pa have been made, so a missing competing phase is likelier than usual.", "A partly filled 5f shell has several states in r²SCAN, and a calculation can end in one that is up to 0.1 eV per atom above the lowest, with another gap and another ranking of the magnetic orders.", "The moments on protactinium are the spins alone, without the orbital moment, which opposes the spin and is usually as large or larger. The real moments on protactinium, and their order, may be quite different, or they may vanish.", "Protactinium has no stable isotope, so this crystal is radioactive.", "With spin–orbit coupling a gap in r²SCAN+U+rVV10 is usually too narrow, so it needn't be nearer the real one than the gap without.", "r²SCAN+U+rVV10 can choose the wrong magnetic order, or give one to a crystal that really has none."], "caution": "Some of these results are doubtful; see the notes after them.", "structure": {"cell": {"a": 6.289, "c": 6.66}, "sites": [["Mn", "1a", 0, 0, 0], ["Pa", "1b", 0, 0, 0.5], ["Cl", "6k", 0.3189, 0, 0.239]], "relaxed_in": "r²SCAN+U+rVV10 (U = 1.7 eV on Mn)", "before_relaxation": {"source": "a calculated one from the Alexandria database", "space_group": "C2/m", "cell": {"a": 6.949, "b": 12.146, "c": 6.526, "beta": 91.52}, "sites": [["Mn", "2a", 0, 0, 0], ["Pa", "2c", 0, 0, 0.5], ["Cl", "4i", 0.2913, 0, 0.2497], ["Cl", "8j", 0.1454, 0.1443, 0.7629]]}}, "values": {"formation_energy_eV_per_atom": -1.905, "energy_above_hull_meV_per_atom": 88, "band_gap_eV": 0.92, "gap_is_direct": false, "least_direct_gap_eV": 0.98, "density_g_per_cm3": 3.63, "volume_Å3_per_atom": 28.51, "magnetic_order": "ferrimagnetic", "kind_of_order_is_decided_in_this_method": false, "net_moment_μB_per_formula_unit": 4.0, "formation_energy_with_spin_orbit_eV_per_atom": -1.902, "band_gap_with_spin_orbit_eV": 0.81, "dimensions_of_bonding": 1, "is_polar": false, "nearest_neighbours_Å": {"Mn–Cl": 2.56, "Pa–Cl": 2.65}, "neighbours": {"Mn": "6 Cl at 2.56 Å [MnCl₆ octahedron, angles 85 to 95°]", "Pa": "6 Cl at 2.65 Å [PaCl₆ octahedron, angles 82 to 98°]", "Cl": "1 Mn at 2.56 Å and 1 Pa at 2.65 Å"}, "shortest_distances_of_other_pairs_Å": {"Mn–Pa": 3.33}, "lowest_mixture_of_other_formulas": [{"formula": "PaCl4", "space_group": "I4_1/a", "share_of_atoms": 0.625, "formation_energy_eV_per_atom": -2.207, "structure_is_by_analogy": true}, {"formula": "MnCl2", "space_group": "R-3m", "share_of_atoms": 0.375, "formation_energy_eV_per_atom": -1.635, "structure_is_from": "the Materials Project"}], "energy_above_that_mixture_meV_per_atom": 88}, "notes_on_the_results": {"notes": ["DFT reaches this structure both by itself and after a learned potential has taken the relaxation's first steps. No distortion of lower symmetry was looked for, except any that an order of spins or orbitals brings, so the crystal may be unstable against one.", "The crystal's relaxation began in space group C2/m with 8 atoms in the primitive cell, and ended within 0.03 Å of the higher symmetry of space group P-31m.", "Through its 6 Cl, Mn shares faces with 2 Pa. Through its 6 Cl, Pa shares faces with 2 Mn.", "The strongest bonds, judged by their lengths, form chains, and the shortest contact between those is Cl–Cl at 3.71 Å.", "The PaCl₄ in the mixture lies 2 meV per atom below a measured form, which is in space group I4_1/amd (COD 4031206).", "The magnetic order is undecided, since the lowest states are too close to rank with confidence.", "Occupations of the d shells' natural orbitals, out of 1 for each spin, with U = 1.7 eV on Mn: Mn, majority 1.00 × 4, 0.99 and minority 0.09 × 2, 0.04, 0.02 × 2.", "The band gap is indirect, from Γ to A. Both edges of the gap belong to the minority spin. The least direct gap within one spin lies at A. r²SCAN puts the filled 5f levels of protactinium too high and the empty ones too low, so the real gap may be much wider than r²SCAN's, as it was by 1.5 to 2 eV in our tests of three dioxides."]}, "run_times": {"relaxation_and_ground_state": ["The learned potential PET-OMat, first guess at the structure, which DFT may not use (8 atoms): 6 s on 4 vCPUs (Intel Xeon).", "r²SCAN+U+rVV10 single point, 12 runs (spin-polarised): from 28 s (8 atoms, 36 k-points, light settings) to 2.0 min (8 atoms, 32 k-points) on 4 vCPUs (Intel Xeon), summing to 12 min.", "r²SCAN+U+rVV10 single point, 5 runs (spin-polarised, light settings): from 13 s (16 atoms, 45 k-points) to 41 s (16 atoms, 48 k-points) on 16 vCPUs, summing to 1.9 min.", "r²SCAN+U+rVV10 relaxation, 10 runs (spin-polarised): from 12 s (8 atoms, 45 k-points, 2 steps) to 4.9 min (16 atoms, 24 k-points, 11 steps) on 16 vCPUs, summing to 17 min.", "r²SCAN+U+rVV10 single point with band energies, 2 runs (8 atoms, 180 k-points, spin-polarised): 13 s (bands at 10 k-points) and 17 s (bands at 147 k-points) on 16 vCPUs (AMD EPYC).", "r²SCAN+U+rVV10 single point with band energies (8 atoms, 60 k-points, bands at 18 k-points, spin-polarised): 88 s on 4 vCPUs (Intel Xeon).", "r²SCAN+U+rVV10+SOC single point with band energies, 2 runs (8 atoms, 60 k-points): 56 s (bands at 18 k-points) and 93 s (with a search for the band edges over many further k-points) on 16 vCPUs (AMD EPYC).", "Together these used 6.7 vCPU-hours."]}}